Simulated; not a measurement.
{"formula": "Ho2InGe2", "space_group": "P4/mbm", "property": "Bader charges", "method": {"name": "r²SCAN, with Bader's analysis of the density", "program": "our DFT code", "known_error": "In our tests on ten compounds of lanthanides with 4f in the core, our DFT code's charge on the lanthanide was 0.03 to 0.08 e higher than VASP's, and no other element's differed by more."}, "notes": ["A Bader charge is not an oxidation state: in a salt it's usually smaller, and in an alloy it also counts how the atoms share the space.", "Our own script averages the atoms' charges, and gives any maximum of the density on a bond between two like atoms of a non-metal or metalloid to those atoms.", "Electrons between the atoms, as in an electride, count as an atom's unless the density has a maximum there.", "The remaining notes are on the crystal's structure and ground state.", "Ho is calculated as trivalent, with its 4f electrons held in the core, so their moment and levels are left out. Its PAW file is pslibrary's, regenerated with an added f projector that was set by agreement with VASP."], "values": {"mean_charges_e": {"Ho": 1.49, "In": -0.35, "Ge": -1.31}, "mean_basin_volumes_Å3": {"Ho": 17.5, "In": 26.6, "Ge": 24.9}}, "structure": {"cell": {"a": 7.328, "c": 4.153}, "sites": [["Ho", "4g", 0.1786, 0.6786, 0], ["In", "2b", 0, 0, 0.5], ["Ge", "4h", 0.3788, 0.8788, 0.5]], "relaxed_in": "r²SCAN", "starting_structure": "a measured one from the Crystallography Open Database"}, "ground_state": {"method": "r²SCAN", "program": "our DFT code", "energy_above_hull_meV_per_atom": 5, "magnetic_order_without_4f_moments": "none"}, "run_times": {"this_property": ["Our DFT code, r²SCAN single point with Bader charges (10 atoms, 384 k-points): 28 s on 4 vCPUs (AMD EPYC)."]}}